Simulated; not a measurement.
{"formula": "YCu2ScO4", "space_group": "P-3m1", "property": "shifts of the vibrations at Γ with pressure", "method": {"name": "harmonic modes at Γ, from force constants by perturbation theory in r²SCAN, in cells with 2% less and more volume, with the shape and atoms relaxed", "program": "The DFT code, with our own scripts for the modes and their slopes", "known_error": "In our tests on 14 insulators without moments, half of 62 measured slopes, all under 10 cm⁻¹ per GPa, were met within 0.4, and nine in ten within 1.1."}, "notes": ["A Grüneisen parameter is −d ln ν/d ln V, and a slope is that times the frequency over the bulk modulus, both at zero pressure and 0 K.", "Under 50 cm⁻¹ neither a Grüneisen parameter nor a slope counts as a value, since a small error in the forces can change them much.", "In our tests, two codes' Grüneisen parameters differed by up to 0.15 for lines above 170 cm⁻¹, and mostly by up to 0.4 for those from 90 to 150, and none under 90 was compared. For a line near 90 cm⁻¹ that pressure softens fast, they were −5.9 and −4.4.", "Polar modes are taken at their transverse frequencies.", "The remaining notes are on the crystal's structure and ground state.", "r²SCAN binds monovalent Cu in oxides too weakly against divalent Cu and the metal, by about 0.1 eV for each Cu atom in our test against measurement. So it makes Cu₂O unstable against CuO and Cu, though the real one is stable.", "r²SCAN puts Cu's and Ag's filled d levels too high, so such a compound's gap is typically 0.8 to 1.5 eV too narrow, and can close."], "caution": "Some of these results are doubtful; see the notes after them.", "structure": {"cell": {"a": 3.381, "c": 11.348}, "sites": [["Y", "1a", 0, 0, 0], ["Cu", "2d", "1/3", "2/3", 0.2569], ["Sc", "1b", 0, 0, 0.5], ["O", "2d", "1/3", "2/3", 0.0969], ["O", "2d", "1/3", "2/3", 0.4165]], "relaxed_in": "r²SCAN", "starting_structure": "a calculated one from the Open Quantum Materials Database"}, "values": {"highest_mode_slope_cm-1_per_GPa": 6.3, "highest_mode_gruneisen_parameter": 1.12, "least_gruneisen_parameter_of_modes_from_50_cm-1": -0.5, "modes": [{"frequency_cm-1": 44, "symmetry": "Eu", "allowed_in": "infrared", "gruneisen_parameter": null, "slope_cm-1_per_GPa": null, "kinetic_energy_and_motion": "Y 36%, O 31%, Sc 31%"}, {"frequency_cm-1": 108, "symmetry": "Eg", "allowed_in": "Raman", "gruneisen_parameter": -0.5, "slope_cm-1_per_GPa": -0.4, "kinetic_energy_and_motion": "Cu 99%; shifts CuO₂ groups"}, {"frequency_cm-1": 130, "symmetry": "Eu", "allowed_in": "infrared", "gruneisen_parameter": 0.3, "slope_cm-1_per_GPa": 0.3, "kinetic_energy_and_motion": "Cu 56%, Sc 26%"}, {"frequency_cm-1": 222, "symmetry": "A2u", "allowed_in": "infrared", "gruneisen_parameter": 1.15, "slope_cm-1_per_GPa": 1.9, "kinetic_energy_and_motion": "Y 60%, Sc 24%"}, {"frequency_cm-1": 224, "symmetry": "A1g", "allowed_in": "Raman", "gruneisen_parameter": 1.13, "slope_cm-1_per_GPa": 1.9, "kinetic_energy_and_motion": "Cu 84%, O 16%; shifts CuO₂ groups"}, {"frequency_cm-1": 277, "symmetry": "Eu", "allowed_in": "infrared", "gruneisen_parameter": 3.53, "slope_cm-1_per_GPa": 7.5, "kinetic_energy_and_motion": "O 67%, Sc 29%; stretches Sc–O"}, {"frequency_cm-1": 300, "symmetry": "A2u", "allowed_in": "infrared", "gruneisen_parameter": 1.09, "slope_cm-1_per_GPa": 2.5, "kinetic_energy_and_motion": "Sc 55%, Cu 30%"}, {"frequency_cm-1": 348, "symmetry": "Eu", "allowed_in": "infrared", "gruneisen_parameter": 1.53, "slope_cm-1_per_GPa": 4.1, "kinetic_energy_and_motion": "O 78%, Y 20%; stretches Y–O"}, {"frequency_cm-1": 371, "symmetry": "Eg", "allowed_in": "Raman", "gruneisen_parameter": 1.52, "slope_cm-1_per_GPa": 4.3, "kinetic_energy_and_motion": "O 100%; turns CuO₂ groups"}, {"frequency_cm-1": 402, "symmetry": "Eg", "allowed_in": "Raman", "gruneisen_parameter": 1.05, "slope_cm-1_per_GPa": 3.2, "kinetic_energy_and_motion": "O 99%; bends CuO₂ groups"}, {"frequency_cm-1": 624, "symmetry": "A2u", "allowed_in": "infrared", "gruneisen_parameter": 1.39, "slope_cm-1_per_GPa": 6.7, "kinetic_energy_and_motion": "O 75%, Cu 24%; stretches Cu–O antisymmetrically"}, {"frequency_cm-1": 687, "symmetry": "A2u", "allowed_in": "infrared", "gruneisen_parameter": 1.1, "slope_cm-1_per_GPa": 5.8, "kinetic_energy_and_motion": "O 91%; stretches Cu–O symmetrically"}, {"frequency_cm-1": 688, "symmetry": "A1g", "allowed_in": "Raman", "gruneisen_parameter": 1.12, "slope_cm-1_per_GPa": 5.9, "kinetic_energy_and_motion": "O 100%; stretches Cu–O symmetrically"}, {"frequency_cm-1": 737, "symmetry": "A1g", "allowed_in": "Raman", "gruneisen_parameter": 1.12, "slope_cm-1_per_GPa": 6.3, "kinetic_energy_and_motion": "O 84%, Cu 16%; stretches Cu–O antisymmetrically"}], "bulk_modulus_GPa": 131, "percent_change_of_axes_for_1_percent_of_volume": {"a": 0.43, "c": 0.13}}, "ground_state": {"method": "r²SCAN", "program": "dft", "energy_above_hull_meV_per_atom": 59, "magnetic_order": "none"}, "notes_on_the_results": {"notes": ["Its harmonic spectrum, by frozen waves, has a mode of 19i cm⁻¹ at K, so the crystal may distort at 0 K, and all of this is for the undistorted structure."]}, "run_times": {"this_property": ["r²SCAN relaxation in a fixed cell, 5 runs (8 atoms, 450 k-points): from 6 s (2 steps) to 11 s (3 steps) on 16 vCPUs (AMD EPYC), summing to 43 s.", "r²SCAN DFPT Γ-point phonons with their ground state, 3 runs (8 atoms, 144 k-points): 14 to 19 s each on 16 vCPUs (Intel Xeon), summing to 51 s.", "Together these used 25 vCPU-minutes."]}}